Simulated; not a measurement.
{"formula": "Mn2Ti3W(PO4)6", "space_group": "R3", "property": "magnetic ground state among collinear orders", "method": {"name": "r²SCAN+U (U = 1.7 eV on Mn, 1.4 eV on Ti and 3 eV on W)", "program": "dft", "known_error": "On oxides and halides with a U in our tests, it told rightly whether a magnet has a net moment or is an antiferromagnet in 158 of 184, missed measured ordered moments by 0.3 μB on average, and gave an order to 10 of 11 that really have none. Its competing phases and elements may have used any of our builds. Put on one zero, their energies agreed within 0.13 meV per atom in nine of ten, but about one magnetic run in fifty ended in another state."}, "notes": ["The moments are spins alone, and a site's is that within a sphere whose radius is about 0.4 of its atom's shortest bond. That holds only a third to three quarters of a 4d or 5d ion's spin.", "A label such as Mn1 counts that element's sites, in the structure's order.", "The values with spin–orbit coupling rest on a further run, with no atom moved and the spins started along c. All the others leave it out.", "The gap in r²SCAN+U may be too narrow, but a U on Mo or W can also open a gap in a crystal that is really a metal.", "The magnetic orders were compared without spin–orbit coupling, which is strong on W, and can change which is lowest."], "caution": "Some of these results are doubtful; see the notes after them.", "structure": {"cell": {"a": 8.655, "c": 21.036}, "sites": [["Mn", "3a", 0, 0, 0.0006], ["Mn", "3a", 0, 0, 0.4969], ["Ti", "3a", 0, 0, 0.1407], ["Ti", "3a", 0, 0, 0.3503], ["Ti", "3a", 0, 0, 0.645], ["W", "3a", 0, 0, 0.8589], ["P", "9b", 0.0071, 0.2964, 0.2473], ["P", "9b", 0.0397, 0.6707, 0.4149], ["O", "9b", 0.0026, 0.2032, 0.186], ["O", "9b", 0.0224, 0.1959, 0.305], ["O", "9b", 0.0072, 0.8314, 0.4151], ["O", "9b", 0.0245, 0.1959, 0.9257], ["O", "9b", 0.1349, 0.6828, 0.476], ["O", "9b", 0.1519, 0.6763, 0.3568], ["O", "9b", 0.1672, 0.6921, 0.741], ["O", "9b", 0.1708, 0.4872, 0.2443]], "relaxed_in": "r²SCAN+U (U = 1.7 eV on Mn, 1.4 eV on Ti and 3 eV on W)", "starting_structure": "a calculated one from the Materials Project"}, "values": {"magnetic_order": "ferrimagnetic", "kind_of_order_is_decided_in_this_method": false, "net_moment_μB_per_formula_unit": 4.0, "magnetisation_T": 0.1, "site_moments_μB": {"Mn1": -4.31, "Mn2": 4.39, "Ti1": 0.69, "Ti2": 0.03, "Ti3": 0.04, "W": 1.45}, "with_spin_orbit": {"sizes_of_spin_moments_μB": {"Mn": 4.35, "Ti": {"from": 0.03, "to": 0.69}, "W": 1.43}, "net_spin_moment_μB_per_formula_unit": 3.96}, "without_it_on_the_same_k_points": {"sizes_of_spin_moments_μB": {"Mn": 4.35, "Ti": {"from": 0.03, "to": 0.69}, "W": 1.45}, "net_spin_moment_μB_per_formula_unit": 4.0}, "list_of_orders": [{"order": "the ground state's order (spins opposed in all of the Mn1–Ti1 pairs at 2.98 Å, none of the Mn2–Ti1 pairs at 5.01 Å and none of the Mn2–W pairs at 5.02 Å)", "energy_meV_per_magnetic_atom": -25}, {"order": "spins opposed in all of the Mn1–Ti1 pairs at 2.98 Å, 1/3 of the Mn2–Ti1 pairs at 5.01 Å and 1/3 of the Mn2–W pairs at 5.02 Å", "energy_meV_per_magnetic_atom": -25}, {"order": "spins opposed in all of the Mn1–Ti1 pairs at 2.98 Å, 2/3 of the Mn2–Ti1 pairs at 5.01 Å and 1/3 of the Mn2–W pairs at 5.02 Å", "energy_meV_per_magnetic_atom": -25}, {"order": "parallel spins", "energy_meV_per_magnetic_atom": 0}]}, "ground_state": {"method": "r²SCAN+U", "program": "dft", "energy_above_hull_meV_per_atom": 15}, "notes_on_the_results": {"notes": ["By their coarse meshes of k-points, the list's energies can be several meV off.", "The lowest calculated mixture of competing phases rests on the fitted energy of W, with which that metal's compounds are usually off by 0.1 eV for each of its atoms, and seldom by over 0.3. Alloys and other metal-rich compounds of W are left out in r²SCAN+U, and one of them might lower the mixture.", "The magnetic order is undecided, since the lowest states are too close to rank with confidence. One of them has opposed spins and no net moment, and the values are for another. Spins are opposed in all of the Mn1–Ti1 pairs at 2.95 Å and in all of the Mn1–W pairs at 2.98 Å.", "This is the lowest state found from 16 collinear starts. The list's distances and energies, per magnetic atom, are from rougher runs with fewer k-points, on the structure relaxed from parallel spins. With the two compared states relaxed and with the full k-points, this state lies 29 meV per magnetic atom below parallel spins. The list leaves out further states, from −25 up. The atoms that count as magnetic here are all of the Mn, 1/3 of the Ti and all of the W.", "The electrons with a U may settle in several states, and this is the lowest that a search found in this cell."]}}